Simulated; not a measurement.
{"formula": "CuI", "space_group": "F-43m", "property": "the elastic constants, and the bulk, shear and Young's moduli", "method": {"name": "small strains, starting from the crystal as relaxed in PBE", "program": "our DFT code", "run_in": "PBE", "as_run": ["Our DFT code strained the relaxed crystal, in PBE."], "in_general": "The cell is strained slightly along each independent direction, its atoms are relaxed, and the elastic constants are read from the stresses, in the ground state's own method and magnetic order. The moduli are Hill's means for a dense polycrystal at 0 K. They say how a perfect crystal gives at first, and nothing of when it yields or breaks. Our DFT code, VASP or ABINIT gives the forces and stresses, and our own scripts fit the constants to them. Outside our DFT code they also relax the atoms, and they correct VASP's stress for its cutoff."}, "notes": ["Our DFT code strained the relaxed crystal, in PBE."], "values": {"bulk_modulus_in_GPa": 39, "shear_modulus_in_GPa": 15, "Young's_modulus_in_GPa": 40}, "structure": {"cell": {"a": 6.079}, "sites": [["Cu", "4a", 0, 0, 0], ["I", "4c", 0.25, 0.25, 0.25]], "relaxed_in": "PBE", "starting_structure": "a measured one from the Crystallography Open Database"}, "notes_on_the_results": {"notes": ["Elastic constants in GPa (atoms relaxed under strains of about 1%): C₁₁ = 50.8, C₁₂ = 33.1, C₄₄ = 21.7.", "A polycrystal, by Hill's mean: bulk modulus 39.0 GPa, shear modulus 15.2 GPa, Young's modulus 40.3 GPa, Poisson's ratio 0.33."]}, "run_times": {"this_calculation": ["Our DFT code, PBE relaxation in a fixed cell for the elastic constants, 2 runs (2 atoms, 7×7×7 k-mesh, 3 steps): 5 s each on 4 vCPUs (Intel Xeon)."]}}